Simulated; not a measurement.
{"formula": "Sc8CO3N4", "space_group": "R-3m", "property": "orbital make-up of the electronic states", "method": {"name": "r²SCAN, with Löwdin's projections of the states", "program": "our DFT code", "known_error": "In our tests on 61 crystals, our DFT code and VASP agreed within 0.05 eV on a centre and 1 point on a share nine times in ten, but another choice of orbitals often changes a share by 10 to 60% of itself, and typically moves a centre by 0.1 eV, or by 0.3 for an early metal's d and 0.7 for a metal's p."}, "notes": ["Our DFT code projects the states on free atoms' orbitals, made orthogonal by Löwdin's method, and our own script averages over energy, so counts and shares are approximate.", "A shell's centre is the mean energy of the middle 80% of its filled states, over all its element's atoms, and its marks are the means around their 10% and 90% points. Its count includes its share of the bonds, so a formally empty shell has one too.", "What a shell has below the lowest energy that is counted, as in the 2s bands of N, O and F, is left out, so its count can be short.", "Energies are from the Fermi level, and states are counted down to −12 eV. A shell may have gaps between its marks, so its centre is a mean and needn't be a level. Weight in a distant band can pull a mark far out, and the centre too.", "Densities of states are of both spins, and are converged to about 5%, except beside narrow peaks and in dips. Those at the Fermi level are averaged over about 0.1 eV, so beside a steep edge they take in its tail.", "The rest of the states lies in shells that aren't named, such as most elements' outer s, or in no orbital, as between the atoms. Most metals' empty p shells aren't projected on, so their neighbours' counts and shares take in part of that weight.", "The d shell of Sc is wide enough to take in part of the neighbours' states, so its weight in the filled states and at the Fermi level can be too high."], "structure": {"cell": {"a": 6.358, "c": 15.595}, "sites": [["Sc", "6c", 0, 0, 0.2459], ["Sc", "18h", 0.1644, 0.8356, 0.085], ["C", "3a", 0, 0, 0], ["O", "9e", 0.5, 0, 0], ["N", "3b", 0, 0, 0.5], ["N", "9d", 0.5, 0, 0.5]], "relaxed_in": "r²SCAN", "starting_structure": "a calculated one from the Alexandria database"}, "values": {"filled_shells": {"Sc 3d": {"electrons_per_atom": 1.5, "centre_eV": -4.09, "lower_mark_eV": -6.9, "upper_mark_eV": -0.9}, "C 2p": {"electrons_per_atom": 3.5, "centre_eV": -2.52, "lower_mark_eV": -4.3, "upper_mark_eV": -1.9}, "O 2p": {"electrons_per_atom": 5.0, "centre_eV": -6.42, "lower_mark_eV": -7.1, "upper_mark_eV": -5.0}, "N 2p": {"electrons_per_atom": 4.3, "centre_eV": -4.29, "lower_mark_eV": -5.4, "upper_mark_eV": -3.4}}, "states_at_the_fermi_level_per_eV_per_atom": 0.17, "mean_states_per_eV_per_atom_in_ranges_from_the_fermi_level": {"−1.5 to 0 eV": 0.085, "−0.3 to 0 eV": 0.16, "0 to 0.3 eV": 0.21, "0 to 1.5 eV": 0.3}, "shares_at_the_fermi_level_percent": {"Sc 3d": 86, "N 2p": 6, "O 2p": 4, "C 2p": 3, "the rest": 2}, "states_at_the_fermi_level_per_eV_per_atom_of_its_element": {"Sc 3d": 0.3, "C 2p": 0.08, "O 2p": 0.033, "N 2p": 0.039}}, "ground_state": {"method": "r²SCAN", "program": "our DFT code", "energy_above_hull_meV_per_atom": 7, "magnetic_order": "none"}, "notes_on_the_results": {"notes": ["Within 1.5 eV of the Fermi level the density of states, per eV and atom and averaged over about 0.1 eV, is highest (0.45) at the upper end of that range. Within 1.5 eV of the Fermi level it is lowest (0.011) at −1.35 eV."]}, "run_times": {"this_property": ["Our DFT code, r²SCAN single point with density of states (16 atoms, 7×7×7 k-mesh, 13×13×13 k-mesh for the density of states): 23 s on 16 vCPUs (AMD EPYC)."]}}